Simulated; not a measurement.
{"formula": "Fe22ZnC6", "space_group": "Fm-3m", "property": "relaxed structure and formation energy", "method": {"name": "r²SCAN", "program": "dft", "known_error": "On magnetic metals in our tests, it missed measured formation enthalpies by 0.08 eV per atom and volumes by 2% on average. Its competing phases and elements may have used any of our builds. Put on one zero, their energies agreed within 0.13 meV per atom in nine of ten, but about one magnetic run in fifty ended in another state."}, "notes": ["A learned potential took the relaxation's first steps, and DFT finished it. No distortion of lower symmetry was looked for, except any that an order of spins or orbitals brings, so the crystal may be unstable against one.", "The hull is built from a list of measured and predicted phases of these elements, in the same method. Most of those were relaxed by a learned potential and then loosely by DFT, which in a few left the potential's cell as it was.", "In our tests the cohesive energies of 22 transition metals missed by 0.4 eV per atom on average, and a compound carries its elements' errors in proportion.", "The states at the Fermi level are averaged over about 0.1 eV.", "A label such as Fe1 counts that element's sites, in the structure's order.", "Our list of phases has no other structure of this formula, so none was compared.", "r²SCAN puts the magnetic metals Cr, Fe and Co too low in energy beside many of their compounds, so one that has been made can seem unstable, most of all where that element is among its competing phases. In our tests, the formation energies of CoSb, Co₂P, Zr₂Co, HfCo₂, FeGe, FeSi and Cr₃Si lay about 0.1 to 0.2 eV per atom above measured ones, but those of Pt's alloys with Cr or Fe (CrPt₃, FePt, FePt₃ and Fe₃Pt) lay about as far below.", "r²SCAN can give a metal moments that are too large, or that the real one lacks, and can choose the wrong order."], "values": {"formation_energy_eV_per_atom": 0.101, "energy_above_hull_meV_per_atom": 103, "cohesive_energy_eV_per_atom": 5.06, "band_gap_eV": 0.0, "states_at_fermi_level_per_eV_per_atom": 0.46, "unenhanced_sommerfeld_coefficient_mJ_per_K2_per_mol_of_atoms": 1.07, "density_g_per_cm3": 7.78, "volume_Å3_per_atom": 10.06, "magnetic_order": "ferromagnetic", "kind_of_order_is_decided_in_this_method": true, "net_moment_μB_per_formula_unit": 53.36, "dimensions_of_bonding": 3, "is_polar": false, "nearest_neighbours_Å": {"Fe–C": 2.05, "Fe–Fe": 2.39, "Fe–Zn": 2.53}, "neighbours": {"Fe1": "16 Fe (4 at 2.44 and 12 at 2.89 Å)", "Fe2": "3 C at 2.05 Å and 10 Fe (1 at 2.44, 3 at 2.45 and 6 at 2.62 Å)", "Fe3": "2 C at 2.13 Å (156° apart), 11 Fe at 2.39 to 2.89 Å and 1 Zn at 2.53 Å", "Zn": "12 Fe at 2.53 Å [cuboctahedron]", "C": "8 Fe (4 at 2.05 and 4 at 2.13 Å) [CFe₈ square antiprism]"}, "lowest_mixture_of_other_formulas": [{"formula": "Fe", "share_of_atoms": 0.743}, {"formula": "C", "share_of_atoms": 0.207}, {"formula": "Fe4Zn9", "space_group": "I-43m", "share_of_atoms": 0.05, "formation_energy_eV_per_atom": -0.031, "structure_is_from": "the Materials Project"}], "energy_above_that_mixture_meV_per_atom": 103}, "structure": {"cell": {"a": 10.527}, "sites": [["Fe", "8c", 0.25, 0.25, 0.25], ["Fe", "32f", 0.3838, 0.3838, 0.3838], ["Fe", "48h", 0, 0.1698, 0.1698], ["Zn", "4a", 0, 0, 0], ["C", "24e", 0.2791, 0, 0]], "relaxed_in": "r²SCAN", "before_relaxation": {"source": "a calculated one from the Alexandria database", "space_group": "Fm-3m", "cell": {"a": 10.479}, "sites": [["Fe", "8c", 0.25, 0.25, 0.25], ["Fe", "32f", 0.3833, 0.3833, 0.3833], ["Fe", "48h", 0, 0.1702, 0.1702], ["Zn", "4a", 0, 0, 0], ["C", "24e", 0.2798, 0, 0]]}}, "notes_on_the_results": {"notes": ["Through its 3 C, Fe2 shares edges with 3 Fe, and corners with 15 Fe (Fe–C–Fe 78 to 142°). Through its 2 C, Fe3 shares corners with 14 Fe (Fe–C–Fe 73 to 142°). That count leaves out Zn.", "The formation energy is relative to ferromagnetic bcc Fe, hcp Zn and graphite."]}, "run_times": {"relaxation_and_ground_state": ["The learned potential PET-OMat, first guess at the structure, which DFT may not use (29 atoms): 7 s on 4 vCPUs (AMD EPYC).", "r²SCAN single point, 2 runs (29 atoms): 13 s (6×6×6 k-mesh, light settings) and 19 s (3×3×3 k-mesh, spin-polarised) on 4 vCPUs (Intel Xeon).", "r²SCAN single point, 13 runs (spin-polarised): from 8 s (29 atoms, 6×6×6 k-mesh, light settings) to 1.9 min (29 atoms, 5×5×5 k-mesh, light settings) on 16 vCPUs, summing to 10 min.", "r²SCAN relaxation, 2 runs (29 atoms, 5×5×5 k-mesh, spin-polarised): 21 s (5 steps) and 2.8 min (9 steps) on 16 vCPUs (Intel Xeon).", "r²SCAN single point, 4 runs (29 atoms, spin-polarised): from 36 s (5×5×5 k-mesh, light settings) to 3.0 min (6×6×6 k-mesh, light settings) on 16 vCPUs (Intel Xeon), summing to 6.7 min.", "r²SCAN relaxation (29 atoms, 5×5×5 k-mesh, spin-polarised, 11 steps): 5.1 min on 16 vCPUs (Intel Xeon).", "r²SCAN single point with band energies (29 atoms, 7×7×7 k-mesh, bands at 47 k-points, spin-polarised): 53 s on 16 vCPUs (Intel Xeon).", "Together these used 7.0 vCPU-hours."]}}